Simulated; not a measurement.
{"formula": "Ba2NbF8", "space_group": "Cm", "property": "dielectric response", "method": {"name": "r²SCAN finite displacements for the vibrations and the Born charges, by forces and Berry phases, and HSE06 perturbation theory for the electronic permittivity, at 0 K, in its magnetic order and averaged over that order's domains", "program": "dft", "known_error": "In our tests of this method on magnetic insulators in which HSE06 gave a value, most of them with a U, the electronic permittivity was typically 5% from the measured one (12 crystals, whose mean errors reached 10%), and the static one typically 7% (15, many measured at room temperature, whose mean errors reached 21%), but no tested crystal had a moment on a 4d or 5d metal."}, "notes": ["Perturbation theory here doesn't take r²SCAN with spin, so the electronic permittivity is HSE06's, on the same structure.", "The indices and the reflectance, at normal incidence, hold well below the gap and above the vibrations, and the polarisability is by Clausius and Mossotti's relation. A single permittivity is a mean over directions, and the single index and the reflectance follow from the mean electronic permittivity. The principal indices are listed lowest first, and the birefringence is their spread.", "Tensors have x along a and y in the plane of a and b, and a Born tensor is that of the atom at its site's listed position, with a row for each direction of the field. An element's sites are numbered in the structure's order.", "The listed frequencies are harmonic, at Γ and transverse, with each degenerate set given once. Stability away from Γ wasn't calculated.", "The static permittivity is for a cell that keeps its shape, so it leaves out any part from a piezoelectric strain.", "The remaining notes are on the crystal's structure and ground state.", "r²SCAN can choose the wrong magnetic order, or give one to a crystal that really has none."], "caution": "Some of these results are doubtful; see the notes after them.", "values": {"static_permittivity": 9.85, "electronic_permittivity": 2.45, "ionic_permittivity": 7.4, "refractive_index": 1.57, "principal_refractive_indices": [1.556, 1.563, 1.579], "birefringence": 0.023, "reflectance_below_the_gap": 0.049, "electronic_polarisability_Å3_per_formula_unit": 13.2, "static_permittivity_tensor": [[9.95, 0, 1.19], [0, 10.4, 0], [1.19, 0, 9.22]], "electronic_permittivity_tensor": [[2.47, 0, -0.03], [0, 2.42, 0], [-0.03, 0, 2.47]], "born_charges_e": [{"site": "Ba", "mean": 2.74, "tensor": [[2.61, -0.11, -0.1], [-0.11, 2.72, 0], [-0.1, 0.06, 2.88]]}, {"site": "Nb", "mean": 4.49, "tensor": [[4.74, 0, 0.13], [0, 4.27, 0], [0.14, 0, 4.45]]}, {"site": "F1", "mean": -1.11, "tensor": [[-1.75, 0, 0.01], [0, -0.91, 0], [0.04, 0, -0.67]]}, {"site": "F2", "mean": -1.26, "tensor": [[-1.39, 0, 0.84], [0, -0.56, 0], [0.81, 0, -1.82]]}, {"site": "F3", "mean": -1.26, "tensor": [[-1.26, 0.66, -0.25], [0.61, -1.32, 0.4], [-0.26, 0.49, -1.19]]}, {"site": "F4", "mean": -1.21, "tensor": [[-0.9, 0.39, -0.14], [0.26, -1.48, 0.57], [-0.14, 0.61, -1.25]]}, {"site": "F5", "mean": -1.33, "tensor": [[-1.26, 0, 0], [-0.02, -1.32, 0.01], [0.01, 0.01, -1.41]]}], "infrared_active_frequencies_cm-1": [48, 83, 94, 95, 96, 112, 118, 124, 133, 151, 175, 186, 197, 199, 220, 227, 228, 237, 252, 266, 283, 304, 313, 350, 369, 414, 418, 495, 544, 582], "permittivity_that_each_adds": [0.14, 1.11, 0.1, 0.06, 0.44, 0.17, 0.09, 1.8, 0.07, 0.28, 0.04, 0.0, 0.42, 0.61, 0.22, 0.04, 0.75, 0.18, 0.07, 0.01, 0.03, 0.13, 0.01, 0.01, 0.03, 0.0, 0.14, 0.29, 0.16, 0.0], "other_optical_frequencies_cm-1": [], "highest_polar_longitudinal_frequency_cm-1": 609}, "structure": {"cell": {"a": 6.383, "b": 15.498, "c": 4.175, "beta": 124.74}, "sites": [["Ba", "4b", 0, 0.165, 0], ["Nb", "2a", 0.4882, 0, 0.0514], ["F", "2a", 0.1749, 0, 0.0623], ["F", "2a", 0.6073, 0, 0.6645], ["F", "4b", 0.2689, 0.4139, 0.3122], ["F", "4b", 0.2888, 0.1034, 0.7391], ["F", "4b", 0.5002, 0.2312, 0.4941]], "relaxed_in": "r²SCAN", "starting_structure": "a calculated one from the Alexandria database"}, "ground_state": {"method": "r²SCAN", "program": "dft", "energy_above_hull_meV_per_atom": 55, "magnetic_order": "antiferromagnetic"}, "notes_on_the_results": {"notes": ["Of the 7.40 that the ions add to the mean permittivity, 1.80 comes from the vibration at 124 cm⁻¹ (kinetic energy 64% F and 32% Ba), 1.11 from that at 83 cm⁻¹ (54% F and 37% Ba) and 0.75 from that at 228 cm⁻¹ (87% F). The lowest vibration that adds 0.1 or more is at 48 cm⁻¹ (88% F and 11% Ba), and adds 0.14. The polar vibrations' mean frequency, weighted by what each adds and taken over inverse squares, is 122 cm⁻¹.", "The lowest optical vibration's kinetic energy is 88% F and 11% Ba, and the highest one's 100% F.", "Where the gap without exact exchange is narrow or closed, as it is here, HSE06's electronic permittivity can be far off.", "For comparison, the crystal was relaxed again and calculated wholly in PBEsol, with a U of 3.5 eV on Nb. Its volume there is 1.1% smaller. Its gap on the k-mesh is then 2.16 eV. That gives a mean electronic permittivity of 2.67 and a static one of 11.3, with the lowest vibration at 54 cm⁻¹. That relaxation, and any run in PBEsol with phonons or Berry phases, count in this record's times, but not in its values.", "The remaining notes are on the crystal's structure and ground state.", "Without a U, the gap in r²SCAN of a compound with moments on an open d shell can be several times too narrow."]}, "run_times": {"this_property": ["r²SCAN finite-difference Γ-point phonons with their ground state (22 atoms, 112 k-points, spin-polarised): 70 min on 16 vCPUs (Intel Xeon).", "r²SCAN single point with Berry-phase polarisation, 67 runs (22 atoms, 175 k-points, spin-polarised): 38 s to 3.1 min each on 16 vCPUs, summing to 95 min.", "HSE06 single point (22 atoms, 36 k-points, spin-polarised): 2.9 min on 16 vCPUs (Intel Xeon).", "HSE06 DFPT permittivity and Born charges with their ground state (22 atoms, 36 k-points, further k-points of its own for the field's response, spin-polarised): 17 min on 32 vCPUs (Intel Xeon).", "PBEsol+U single point, 3 runs (22 atoms, spin-polarised): from 12 s (36 k-points) to 25 s (112 k-points) on 16 vCPUs (AMD EPYC), summing to 55 s.", "PBEsol+U single point, 2 runs (22 atoms, 16 k-points, spin-polarised, light settings): 11 to 14 s each on 4 vCPUs (AMD EPYC).", "PBEsol+U search for the lowest filling of the orbitals, 2 runs (22 atoms, 12 k-points, spin-polarised, light settings): 12 to 54 s each on 4 vCPUs (AMD EPYC).", "PBEsol+U relaxation (22 atoms, 36 k-points, spin-polarised, 6 steps): 21 s on 16 vCPUs (AMD EPYC).", "PBEsol+U single point with band energies, 2 runs (22 atoms, 112 k-points, spin-polarised): 39 s (bands at 113 k-points) and 40 s (bands at 52 k-points) on 16 vCPUs (AMD EPYC).", "PBEsol+U DFPT Γ-point phonons, permittivity and Born charges with their ground state (22 atoms, 56 k-points, further k-points of its own for the field's response, spin-polarised): 3.9 min on 16 vCPUs (Intel Xeon).", "Together these used 55 vCPU-hours."]}}